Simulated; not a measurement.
{"formula": "Rb2SbBr6", "space_group": "Fm-3m", "property": "surface energy and work function", "of": {"face": "(1 1 0)", "termination": "half a plane of Br, with Rb2SbBr2 at 1.89 Å beneath it as cut"}, "method": {"name": "r²SCAN+rVV10 on a slab", "program": "dft", "known_error": "In our r²SCAN tests, work functions were 0.2 eV too low on average and up to 0.7 (37 faces of 16 crystals), and five elements' mean surface energies within 21% of measurement; compounds' are untested."}, "notes": ["The surface stress is rough: in our test on one face of a metal, it went from 0.8 to 1.9 N/m with the mesh and the thickness.", "The cut leaves half of one plane on each side, and a face that ends in a whole plane can have very different values.", "The cut breaks 15.1 Rb–Br (3.75 Å) bonds per nm², for the two new faces together.", "The slab is bare and stoichiometric. A learned potential (PET-OMat) chose its cut and starting positions, from which r²SCAN+rVV10 relaxed it. A reconstruction may have been missed, and no other thickness was tried.", "The values leave out spin–orbit coupling."], "caution": "Some of these results are doubtful; see the notes after them.", "values": {"surface_energy_J_per_m2": 0.18, "work_function_eV": 5.7, "tensile_surface_stress_averaged_over_directions_N_per_m": 0.0, "outer_atoms_move_out_from_slab_middle_A": {"Br": -0.06}}, "structure": {"cell": {"a": 10.608}, "sites": [["Rb", "8c", 0.25, 0.25, 0.25], ["Sb", "4a", 0, 0, 0], ["Br", "24e", 0.2525, 0, 0]], "relaxed_in": "r²SCAN+rVV10", "starting_structure": "a measured one from the Crystallography Open Database", "slab": {"atoms": 27, "thickness_A": 11.3, "surface_cell": {"a": 7.5, "b": 10.61, "gamma": 90.0}}}, "ground_state": {"method": "r²SCAN+rVV10", "program": "dft", "energy_above_hull_meV_per_atom": 0, "magnetic_order": "none"}, "notes_on_the_results": {"notes": ["The atoms of so soft a crystal can stay where the learned potential left them, with forces under the limit, so the outer atoms' moves are unsure.", "The remaining notes are on the crystal's structure and ground state.", "The crystal's relaxation began in space group I4_1/amd with 36 atoms in the primitive cell, and ended within 0.03 Å of the higher symmetry of space group Fm-3m.", "By the formula's charges, its Sb has a partly filled s shell, so in the real crystal those ions may split into two valences and open a gap. In our tests BaBiO₃, SrBiO₃ and BiO₂ were metals with one Bi site, but had gaps in lower forms with two."]}, "run_times": {"this_property": ["The learned potential PET-OMat, first guess at the structure, which DFT may not use (9 atoms): 8 s on 4 vCPUs (AMD EPYC).", "The learned potential PET-OMat, screening and relaxations of candidate slabs, 3 runs (at most 112 atoms): from 62 s (1 face) to 2.1 min (7 faces) on 16 vCPUs, summing to 4.3 min.", "r²SCAN+rVV10 relaxation in a fixed cell, 3 runs (cell with vacuum): from 31 s (27 atoms, 25 k-points, 4 steps) to 2.4 min (45 atoms, 15 k-points, 5 steps) on 16 vCPUs (Intel Xeon), summing to 4.0 min.", "r²SCAN+rVV10 single point, 5 runs: from 26 s (9 atoms, 864 k-points) to 87 s (45 atoms, 32 k-points, cell with vacuum) on 16 vCPUs, summing to 4.7 min.", "r²SCAN+rVV10 single point (9 atoms, 704 k-points): 50 s on 4 vCPUs (Intel Xeon).", "Together these used 3.5 vCPU-hours.", "These runs were for 3 cuts of its faces together."]}}